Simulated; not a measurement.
{"formula": "PdF4", "space_group": "Fdd2", "property": "band gap", "method": {"name": "HSE06, without phonons or spin–orbit coupling, but for the values that name the coupling", "program": "dft", "known_error": "We have no test on such crystals, and in our tests on nine compounds of Pd, Pt or Ir without moments, none an oxide, fluoride or chloride, HSE06 missed the measured gap by 0.3 eV on average, either way."}, "notes": ["If this gap lies between the filled and the empty d levels of Pd, excitations within that shell can absorb light far below it.", "Coordinates of k are in the reciprocal axes of the conventional cell."], "structure": {"cell": {"a": 9.159, "b": 9.426, "c": 5.793}, "sites": [["Pd", "8a", 0, 0, 0], ["F", "16b", 0.1132, 0.0894, 0.7807], ["F", "16b", 0.1144, 0.0915, 0.2589]], "relaxed_in": "r²SCAN", "starting_structure": "a calculated one from the Materials Project"}, "values": {"band_gap_eV": 2.98, "gap_type": "direct", "valence_top_at": "Γ", "conduction_bottom_at": "Γ", "least_direct_gap_eV": 2.98, "band_gap_with_spin_orbit_eV": 2.98}, "ground_state": {"method": "r²SCAN", "program": "dft", "energy_above_hull_meV_per_atom": 0, "band_gap_eV": 1.29, "magnetic_order": "none"}, "notes_on_the_results": {"notes": ["The conduction bands are as low at a point near k = (0, 0.4, 0), to within 0.01 eV.", "Spin–orbit coupling doesn't change the gap in r²SCAN on this structure, and so is taken not to change HSE06's.", "The remaining notes are on the crystal's structure and ground state.", "The crystal's relaxation began in space group Cc with 10 atoms in the primitive cell, and ended within 0.03 Å of the higher symmetry of space group Fdd2."]}, "run_times": {"this_property": ["HSE06 single point with band energies (10 atoms, 5×5×5 k-mesh, bands at 7 k-points): 29 s on 16 vCPUs (AMD EPYC).", "r²SCAN+SOC single point with band energies (10 atoms, 72 k-points, with a search for the band edges over many further k-points): 28 s on 16 vCPUs (AMD EPYC).", "Together these used 15 vCPU-minutes.", "Of these, the runs added for a study of the band edges with spin–orbit coupling (methods run: r²SCAN+SOC) used 7.5 vCPU-minutes.", "A calculation may also rest on runs that weren't added for it."]}}